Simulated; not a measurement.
{"formula": "Sr2ScGeS5", "space_group": "Cmc2_1", "property": "orbital make-up of the electronic states", "method": {"name": "r²SCAN, with Löwdin's projections of the states", "program": "our DFT code", "known_error": "In our tests on 61 crystals, our DFT code and VASP agreed within 0.05 eV on a centre and 1 point on a share nine times in ten, but another choice of orbitals often changes a share by 10 to 60% of itself, and typically moves a centre by 0.1 eV, or by 0.3 for an early metal's d and 0.7 for a metal's p."}, "notes": ["Our DFT code projects the states on free atoms' orbitals, made orthogonal by Löwdin's method, and our own script averages over energy, so counts and shares are approximate.", "A shell's centre is the mean energy of the middle 80% of its filled states, over all its element's atoms, and its marks are the means around their 10% and 90% points. Its count includes its share of the bonds, so a formally empty shell has one too.", "Energies are from the Fermi level, and states are counted down to −17 eV. A shell may have gaps between its marks, so its centre is a mean and needn't be a level. Weight in a distant band can pull a mark far out, and the centre too.", "Densities of states are of both spins, and are converged to about 5%, except beside narrow peaks and in dips. Those at the Fermi level are averaged over about 0.1 eV, so beside a steep edge they take in its tail.", "The rest of the states lies in shells that aren't named, such as most elements' outer s, or in no orbital, as between the atoms. Most metals' empty p shells aren't projected on, so their neighbours' counts and shares take in part of that weight.", "The empty d shell of Sr is projected on for the shares, and not for the counts.", "The d shells of Sr and Sc are wide enough to take in part of the neighbours' states, so their weight in the filled states and at the Fermi level can be too high."], "structure": {"cell": {"a": 4.134, "b": 17.083, "c": 11.943}, "sites": [["Sr", "4a", 0, 0.1183, 0], ["Sr", "4a", 0, 0.1282, 0.3628], ["Sc", "4a", 0, 0.2088, 0.6576], ["Ge", "4a", 0, 0.4429, 0.2402], ["S", "4a", 0, 0.0485, 0.6557], ["S", "4a", 0, 0.2947, 0.0218], ["S", "4a", 0, 0.3138, 0.3069], ["S", "4a", 0, 0.3518, 0.6782], ["S", "4a", 0, 0.4994, 0.9092]], "relaxed_in": "r²SCAN", "starting_structure": "a calculated one from the Alexandria database"}, "values": {"filled_shells": {"Sc 3d": {"electrons_per_atom": 1.6, "centre_eV": null, "lower_mark_eV": null, "upper_mark_eV": -2.9}, "Ge 4s": {"electrons_per_atom": 1.5, "centre_eV": -9.67, "lower_mark_eV": -15.8, "upper_mark_eV": -1.2}, "Ge 4p": {"electrons_per_atom": 2.1, "centre_eV": null, "lower_mark_eV": null, "upper_mark_eV": -2.8}, "S 3p": {"electrons_per_atom": 5.0, "centre_eV": -4.01, "lower_mark_eV": -6.1, "upper_mark_eV": -2.7}}, "states_at_the_fermi_level_per_eV_per_atom": 0.061, "mean_states_per_eV_per_atom_in_ranges_from_the_fermi_level": {"−1.5 to 0 eV": 0.049, "−0.3 to 0 eV": 0.044, "0 to 0.3 eV": 0.11, "0 to 1.5 eV": 0.5}, "shares_at_the_fermi_level_percent": {"S 3p": 28, "Sc 3d": 25, "Ge 4s": 23, "Ge 4p": 8, "Sr 4d": 6, "the rest": 9}, "states_at_the_fermi_level_per_eV_per_atom_of_its_element": {"Sr 4d": 0.018, "Sc 3d": 0.14, "Ge 4s": 0.13, "Ge 4p": 0.045, "S 3p": 0.031}}, "ground_state": {"method": "r²SCAN", "program": "our DFT code", "energy_above_hull_meV_per_atom": 74, "magnetic_order": "none"}, "notes_on_the_results": {"notes": ["Part of Sc 3d lies far down, among the s bands, which pull its lower mark down to −10.6 eV, and can pull its centre too, which comes out at −4.37 eV, so neither is given as a value.", "Part of Ge 4p lies far down, among the s bands, which pull its lower mark down to −14.5 eV, and can pull its centre too, which comes out at −7.61 eV, so neither is given as a value.", "Within 1.5 eV of the Fermi level the density of states, per eV and atom and averaged over about 0.1 eV, is highest (1.24) at +1.10 eV. It stays above half of that from +0.83 to +1.33 eV. Within 1.5 eV of the Fermi level it is lowest (0.042) at −0.35 eV."]}, "run_times": {"this_property": ["Our DFT code, r²SCAN single point with density of states, 2 runs (18 atoms, 243 k-points, 1,536-point k-mesh for the density of states): 2.3 to 2.6 min each on 16 vCPUs (AMD EPYC).", "Of these, the runs added for the analysis of the shells (methods run: r²SCAN) used 42 vCPU-minutes.", "Of these, the runs added for the analysis of the Fermi level (methods run: r²SCAN) used 36 vCPU-minutes.", "A calculation may also rest on runs that weren't added for it."]}}